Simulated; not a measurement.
{"property": "adsorption energy", "adsorbate": "aniline", "adsorbate_name": "aniline", "adsorbate_formula": "C6H7N", "surface": "bare anatase TiO₂(001)", "series": ["Adsorption of aniline on bare TiO₂ and SrTiO₃, changing the form and face", "Adsorption of aniline on anatase TiO₂(001), changing how the surface is ended"], "definition": "The energy of the slab with one adsorbate, less those of the relaxed clean slab and the free adsorbate, so that a negative one means binding. It has no zero-point, thermal or spin–orbit term.", "method": "Plane-wave PAW DFT, with a dipole correction and Gaussian smearing of 0.01 eV, extrapolated to none. r²SCAN+rVV10 relaxed the slabs at a cutoff of 570 eV with a shifted 2×2 mesh. rev-vdW-DF2, RPBE-D3, HSE06-D3 and ωB97M-V are self-consistent single points on those structures, at 510 eV (570 for ωB97M-V). D3 is the dftd3 library's, with zero damping for RPBE and Becke–Johnson damping for HSE06. The free adsorbate is in a box, at Γ, relaxed from a conformer that the learned potential OrbMol chose. The DFT code's cutoffs are the middle of a smooth edge, and its single points have its search for lower electronic states. The slab's runs have no spin, and that with the adsorbate was tested for a magnetic state.", "slab": "The slab was cut from the bulk crystal, with 4 trilayers, of which the lowest 2 are held. Its back is bare and relaxed. Its cell has 72 O and 36 Ti, and one adsorbate on one side, which is 0.78 per nm².", "search": "The learned potential PET-MAD with D3 and another learned potential proposed poses from 240 starts and 64 further moves. DFT took a few steps in 10 trials, and went on to relax 4. The search was for the whole molecule, and didn't look for its reactions, whose products may lie much lower. Starts were put in contact, so a barrier may lie between the gas and a structure here.", "known_errors": "Against 25 measured energies of small molecules on bare MgO, TiO₂ and ZnO, r²SCAN+rVV10 passed our check. It missed them by 0.12 eV on average (20% of their mean), always binding too strongly, and changes between like cases by 0.08 eV (23%). The other methods' errors in the energies were 9% in rev-vdW-DF2, 17% in RPBE-D3, 24% in HSE06-D3 and 19% in ωB97M-V. In 76 adsorptions of molecules on silicon and, less often, its oxide and nitride, mostly weak ones, the mean differences from our values corrected to CCSD(T) were 8% (0.05 eV) for r²SCAN+rVV10, 10% for rev-vdW-DF2, 12% for ωB97M-V, 15% for RPBE-D3 and 17% for HSE06-D3. In 70 random cases, two searches that were at least as thorough as this one differed by over 0.05 eV in five (by up to 1.2 eV, or about 50%), and in a sixth only one of them found a minimum with the molecule whole. So a lower structure is missed in a few per cent or more. In 25 cases, 1.3 to 2 times the area moved the energy by 0.02 eV on average (1%), and 0.19 at most. In 27 cases on nine crystalline faces, a slab half as thick again moved it by 0.01 eV on average (1%) and 0.08 at most, but on rutile TiO₂(110) the thickness moved it by up to 0.3 eV (12%).", "notes": ["This slab is the plain cut, which leaves out any reconstruction of the real clean face. An adsorbate can open its strained Ti–O–Ti bridges.", "The energies here count from a higher, metastable form."], "adsorption_energy_eV": {"r²SCAN+rVV10": -1.95, "rev-vdW-DF2": -1.72, "RPBE-D3": -1.76, "HSE06-D3": -2.21, "ωB97M-V": -2.02}, "agreement": "The 5 functionals agree on the sign. They span 0.49 eV, or 25% of r²SCAN+rVV10's value.", "in_r²SCAN+rVV10": {"geometry": {"about": "A bond here is a distance within 0.4 Å of the sum of two covalent radii, or 0.3 Å with H.", "binding": "Its N is bonded to 1 Ti of the surface. It donates 1 hydrogen bond. Within the slab 1 Ti–O bond opened.", "bonds_to_the_surface": {"adsorbate N (which had bonds to 1 C and 2 H) to surface Ti (which had bonds to 5 O)": {"ang": [2.17], "bond_index_ICOBI": [0.42]}}, "hydrogen_bonds_ang": [{"adsorbate N–H···O": 1.6}], "height_of_its_lowest_N_over_the_outermost_O_ang": 1.33, "its_most_changed_bonds_free_and_adsorbed_ang": {"N–H": [[1.007, 1.061], [1.007, 1.016]], "C–N": [[1.39, 1.431]]}, "angles_free_and_adsorbed_deg": {"at its bonded N": [[112.3, 115.4, 115.4], [109.6, 111.7, 112.8]]}, "largest_move_in_the_slab_but_for_H_ang": {"O": 1.31}, "shortest_distance_to_its_periodic_images_ang": 6.18}, "parts_of_the_energy_eV": {"straining_the_slab": 0.58, "straining_the_adsorbate": 0.1, "between_its_periodic_images_without_the_slab": 0.0, "joining_the_two_in_those_shapes": -2.63}, "rVV10's_term_within_the_whole_eV": -0.37, "bader_charges_e": {"net_on_the_adsorbate's_atoms": 0.14, "at_its_closest_bonds_before_and_after": {"adsorbate N (which had bonds to 1 C and 2 H)": [-1.15, -1.23], "surface Ti (which had bonds to 5 O)": [2.29, 2.27]}}, "dipole_of_the_free_adsorbate_debye": 1.7, "shift_of_the_vacuum_level_on_adsorption_eV": -0.29, "other_relaxed_structures": [{"binding": "Its N is bonded to 1 Ti of the surface. It donates 1 hydrogen bond. Within the slab 1 Ti–O bond opened.", "closest_bonds": ["adsorbate N (which had bonds to 1 C and 2 H) to surface Ti (which had bonds to 5 O), 2.18 Å"], "energy_from_the_same_zero_eV": -1.84}], "structure": {"about": "In Å, from the slab's nearest atom, with z along the outward normal.", "cell_ang": [[11.325, 0.0, 0.0], [0.0, 11.325, 0.0], [0.0, 0.0, 29.0]], "adsorbate": ["N 0.01 -2.58 0.60", "C 1.19 -3.03 1.28", "C 1.23 -4.27 1.91", "C 2.43 -4.71 2.47", "C 3.58 -3.93 2.40", "C 3.52 -2.69 1.77", "C 2.33 -2.23 1.23", "H -0.01 -1.53 0.47", "H -0.83 -2.88 1.07", "H 0.35 -4.90 1.93", "H 2.46 -5.68 2.95", "H 4.51 -4.29 2.81", "H 4.40 -2.06 1.72", "H 2.27 -1.26 0.76"], "nearest_atoms_of_the_slab": ["O 0.00 0.00 0.00", "Ti -0.04 -3.44 -1.39", "O 3.75 -0.93 -0.92", "O -0.06 -5.07 -0.77", "O 1.77 -2.92 -1.72", "O -1.84 -2.92 -1.71", "Ti 3.71 -3.12 -1.35", "Ti -0.03 1.11 -1.23", "Ti 3.75 0.73 -1.45", "O 3.70 -4.79 -0.88", "O 1.87 1.00 -1.79", "O 5.61 -2.92 -1.73", "Ti -3.81 -3.09 -1.39", "O -1.94 0.97 -1.77"]}}, "orbital_levels_from_the_vacuum_eV": {"about": "A thin slab's edges differ from a thick crystal's, and may be those of either face. An empty level within 1.2 eV of the vacuum is left out.", "r²SCAN+rVV10": {"clean_slab_over_the_whole_zone": {"highest_filled": -6.82, "lowest_empty": -4.43}, "free_adsorbate": {"highest_filled": -5.13}, "clean_slab_on_the_mesh": {"highest_filled": -6.86, "lowest_empty": -4.22}, "with_the_adsorbate_on_the_mesh": {"highest_filled": -6.33, "lowest_empty": -3.93, "shares_of_those_on_the_adsorbate": [0.88, 0.0]}}, "HSE06": {"clean_slab_over_the_whole_zone": {"highest_filled": -7.5, "lowest_empty": -3.97}, "free_adsorbate": {"highest_filled": -5.62}, "clean_slab_on_the_mesh": {"highest_filled": -7.55, "lowest_empty": -3.75}, "with_the_adsorbate_on_the_mesh": {"highest_filled": -6.78, "lowest_empty": -3.49, "shares_of_those_on_the_adsorbate": [0.91, 0.0]}}}, "runs_below": "They are those on the slab with its adsorbate, and any that ran out of memory. The references' had like inputs, and are left out with their warnings. The first steps were stopped after six on purpose, which the DFT code can call a failure.", "run_times": ["relaxations with a learned potential, and not DFT (122 atoms): 21 s on one shared H100.", "search for poses with the learned potential PET-MAD-S 1.6.0 and D3 (122 atoms): 2,276 s on 16 vCPUs (AMD EPYC).", "r²SCAN+rVV10 first steps from several poses in the DFT code, 3 runs (122 atoms): 459 to 1,475 s each on 8 vCPUs (AMD EPYC, Intel Xeon).", "r²SCAN+rVV10 relaxation, 4 runs (122 atoms): 595 to 2,128 s each on 8 vCPUs (Intel Xeon).", "r²SCAN+rVV10 single point, 2 runs (122 atoms): 547 to 596 s each on 16 vCPUs (AMD EPYC).", "rev-vdW-DF2 and RPBE single points (122 atoms): 176 s on 8 vCPUs (Intel Xeon).", "HSE06 single point (122 atoms): 1,759 s on 16 vCPUs (Intel Xeon).", "run in the DFT code that needed more memory: 2,351 s on 16 vCPUs (AMD EPYC).", "ωB97M-V single point (122 atoms): 2,063 s on 32 vCPUs (AMD EPYC)."]}